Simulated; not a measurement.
{"formula": "Ca2PdGa2", "space_group": "C2/m", "property": "orbital make-up of the electronic states", "method": {"name": "r²SCAN, with Löwdin's projections of the states", "program": "our DFT code", "known_error": "In our tests on 61 crystals, our DFT code and VASP agreed within 0.05 eV on a centre and 1 point on a share nine times in ten, but another choice of orbitals often changes a share by 10 to 60% of itself, and typically moves a centre by 0.1 eV, or by 0.3 for an early metal's d and 0.7 for a metal's p."}, "notes": ["Our DFT code projects the states on free atoms' orbitals, made orthogonal by Löwdin's method, and our own script averages over energy, so counts and shares are approximate.", "A shell's centre is the mean energy of the middle 80% of its filled states, over all its element's atoms, and its marks are the means around their 10% and 90% points. Its count includes its share of the bonds, so a formally empty shell has one too.", "Energies are from the Fermi level, and states are counted down to −12 eV, or −17 for Ga 4s and Ga 4p. A shell may have gaps between its marks, so its centre is a mean and needn't be a level. Weight in a distant band can pull a mark far out, and the centre too.", "Densities of states are of both spins, and are converged to about 5%, except beside narrow peaks and in dips. Those at the Fermi level are averaged over about 0.1 eV, so beside a steep edge they take in its tail.", "The rest of the states lies in shells that aren't named, such as most elements' outer s, or in no orbital, as between the atoms. Most metals' empty p shells aren't projected on, so their neighbours' counts and shares take in part of that weight.", "The empty d shell of Ca is projected on for the shares, and not for the counts.", "The d shell of Ca is wide enough to take in part of the neighbours' states, so its weight at the Fermi level can be too high."], "structure": {"cell": {"a": 10.513, "b": 4.522, "c": 10.723, "beta": 117.32}, "sites": [["Ca", "4i", 0.0043, 0, 0.3305], ["Ca", "4i", 0.1937, 0, 0.1118], ["Pd", "4i", 0.2768, 0, 0.6473], ["Ga", "4i", 0.3461, 0, 0.4401], ["Ga", "4i", 0.4959, 0, 0.1165]], "relaxed_in": "r²SCAN", "starting_structure": "a calculated one from the Alexandria database"}, "values": {"filled_shells": {"Pd 4d": {"electrons_per_atom": 9.4, "centre_eV": -3.27, "lower_mark_eV": -4.2, "upper_mark_eV": -2.2}, "Ga 4s": {"electrons_per_atom": 1.4, "centre_eV": -6.14, "lower_mark_eV": -7.8, "upper_mark_eV": -1.9}, "Ga 4p": {"electrons_per_atom": 2.7, "centre_eV": -1.93, "lower_mark_eV": -4.9, "upper_mark_eV": -0.3}}, "states_at_the_fermi_level_per_eV_per_atom": 0.56, "mean_states_per_eV_per_atom_in_ranges_from_the_fermi_level": {"−1.5 to 0 eV": 0.5, "−0.3 to 0 eV": 0.55, "0 to 0.3 eV": 0.58, "0 to 1.5 eV": 0.47}, "shares_at_the_fermi_level_percent": {"Ga 4p": 54, "Ca 3d": 28, "Pd 4d": 8, "Ga 4s": 3, "the rest": 7}, "states_at_the_fermi_level_per_eV_per_atom_of_its_element": {"Ca 3d": 0.39, "Pd 4d": 0.21, "Ga 4s": 0.042, "Ga 4p": 0.75}}, "ground_state": {"method": "r²SCAN", "program": "our DFT code", "energy_above_hull_meV_per_atom": 37, "magnetic_order": "none"}, "notes_on_the_results": {"notes": ["Within 1.5 eV of the Fermi level the density of states, per eV and atom and averaged over about 0.1 eV, is highest (0.72) at −0.55 eV. It stays above half of that from −1.38 to +1.18 eV. Within 1.5 eV of the Fermi level it is lowest (0.32) at +1.40 eV."]}, "run_times": {"this_property": ["Our DFT code, r²SCAN single point with density of states, 2 runs (10 atoms, 9×9×9 k-mesh, 16×16×16 k-mesh for the density of states): 95 to 97 s each on 16 vCPUs (AMD EPYC).", "Of these, the runs added for the analysis of the shells (methods run: r²SCAN) used 25 vCPU-minutes.", "Of these, the runs added for the analysis of the Fermi level (methods run: r²SCAN) used 26 vCPU-minutes.", "A calculation may also rest on runs that weren't added for it."]}}